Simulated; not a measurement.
{"formula": "Hf4FeCo2", "space_group": "R-3m", "property": "relaxed structure and formation energy", "method": {"name": "r²SCAN", "program": "our DFT code", "known_error": "On magnetic metals in our tests, it missed measured formation enthalpies by 0.08 eV per atom and volumes by 2% on average. Its competing phases and elements may have used any of our builds. Put on one zero, their energies agreed within 0.13 meV per atom in nine of ten, but about one magnetic run in fifty ended in another state."}, "notes": ["A learned potential took the relaxation's first steps, and DFT finished it. No distortion of lower symmetry was looked for, except any that an order of spins or orbitals brings, so the crystal may be unstable against one.", "The values with spin–orbit coupling rest on a further run, with no atom moved and the spins started along c. All the others leave it out. In our tests on six compounds, our DFT code and VASP differed by 0.01 eV per atom on average in the coupling's effect on the formation energy.", "The hull is built from a list of measured and predicted phases of these elements, in the same method. Most of those were relaxed by a learned potential and then loosely by DFT, which in a few left the potential's cell as it was.", "In our tests the cohesive energies of 22 transition metals missed by 0.4 eV per atom on average, and a compound carries its elements' errors in proportion.", "The states at the Fermi level are averaged over about 0.1 eV.", "A label such as Hf1 counts that element's sites, in the structure's order.", "The formation energy is relative to hcp Hf, ferromagnetic bcc Fe and ferromagnetic fcc Co (lower in r²SCAN than its usual form).", "Our list of phases has no other structure of this formula, so none was compared.", "r²SCAN puts the magnetic metals Cr, Fe and Co too low in energy beside many of their compounds, so one that has been made can seem unstable, most of all where that element is among its competing phases. In our tests, the formation energies of CoSb, Co₂P, Zr₂Co, HfCo₂, FeGe, FeSi and Cr₃Si lay about 0.1 to 0.2 eV per atom above measured ones, but those of Pt's alloys with Cr or Fe (CrPt₃, FePt, FePt₃ and Fe₃Pt) lay about as far below.", "r²SCAN can give a metal moments that are too large, or that the real one lacks, and can choose the wrong order."], "caution": "Some of these results are doubtful; see the notes after them.", "values": {"formation_energy_eV_per_atom": -0.147, "energy_above_hull_meV_per_atom": 143, "cohesive_energy_eV_per_atom": 5.8, "band_gap_eV": 0.0, "states_at_fermi_level_per_eV_per_atom": 0.57, "unenhanced_sommerfeld_coefficient_mJ_per_K2_per_mol_of_atoms": 1.34, "density_g_per_cm3": 12.27, "volume_Å3_per_atom": 17.16, "magnetic_order": "antiferromagnetic", "kind_of_order_is_decided_in_this_method": true, "net_moment_μB_per_formula_unit": 0.0, "formation_energy_with_spin_orbit_eV_per_atom": -0.158, "band_gap_with_spin_orbit_eV": 0.0, "states_at_fermi_level_with_spin_orbit_per_eV_per_atom": 0.57, "dimensions_of_bonding": 3, "is_polar": false, "nearest_neighbours_Å": {"Hf–Co": 2.67, "Hf–Fe": 2.71}, "neighbours": {"Hf1": "4 Co (1 at 2.68 and 3 at 2.72 Å), 1 Fe at 2.71 Å and 6 Hf (3 at 3.07 and 3 at 3.10 Å)", "Hf2": "4 Co (3 at 2.67 and 1 at 2.69 Å), 3 Fe at 2.71 Å and 6 Hf (3 at 3.10 and 3 at 3.17 Å)", "Fe": "8 Hf at 2.71 Å and 6 Co at 3.09 Å", "Co": "8 Hf at 2.67 to 2.72 Å and 3 Fe at 3.09 Å"}, "lowest_mixture_of_other_formulas": [{"formula": "HfCo", "space_group": "Pm-3m", "share_of_atoms": 0.571, "formation_energy_eV_per_atom": -0.412, "structure_is_from": "the Materials Project"}, {"formula": "HfFe2", "space_group": "Fd-3m", "share_of_atoms": 0.214, "formation_energy_eV_per_atom": -0.256, "structure_is_from": "the Materials Project"}, {"formula": "Hf", "share_of_atoms": 0.214}], "energy_above_that_mixture_meV_per_atom": 143}, "structure": {"cell": {"a": 4.409, "c": 21.41}, "sites": [["Hf", "6c", 0, 0, 0.1266], ["Hf", "6c", 0, 0, 0.3774], ["Fe", "3a", 0, 0, 0], ["Co", "6c", 0, 0, 0.2518]], "relaxed_in": "r²SCAN", "before_relaxation": {"source": "a calculated one from the Alexandria database", "space_group": "R-3m", "cell": {"a": 4.42, "c": 21.347}, "sites": [["Hf", "6c", 0, 0, 0.1266], ["Hf", "6c", 0, 0, 0.3774], ["Fe", "3a", 0, 0, 0], ["Co", "6c", 0, 0, 0.2519]]}}, "notes_on_the_results": {"notes": ["In its magnetic order, a distortion strains the crystal by up to 0.3% and shifts atoms by up to 0.01 Å, which is averaged out in the structure that is given."]}, "run_times": {"relaxation_and_ground_state": ["The learned potential PET-OMat, first guess at the structure, which DFT may not use (7 atoms): 10 s on 4 vCPUs (Intel Xeon).", "Our DFT code, r²SCAN single point, 7 runs (7 atoms): from 12 s (392 k-points, light settings) to 89 s (864 k-points, spin-polarised) on 4 vCPUs (Intel Xeon), summing to 5.1 min.", "Our DFT code, r²SCAN single point, 12 runs (14 atoms, spin-polarised): from 9 s (196 k-points, light settings) to 59 s (432 k-points) on 16 vCPUs, summing to 4.7 min.", "Our DFT code, r²SCAN relaxation, 3 runs (spin-polarised): from 22 s (7 atoms, 392 k-points, 5 steps) to 27 s (14 atoms, 128 k-points, 6 steps) on 16 vCPUs, summing to 73 s.", "Our DFT code, r²SCAN single point (7 atoms, 392 k-points, spin-polarised, light settings): 82 s on 4 vCPUs (Intel Xeon).", "Our DFT code, r²SCAN single point with band energies (14 atoms, 432 k-points, bands at 265 k-points, spin-polarised): 2.9 min on 16 vCPUs (Intel Xeon).", "Our DFT code, r²SCAN single point with density of states (14 atoms, 80 k-points, 640-point k-mesh for the density of states, spin-polarised): 79 s on 16 vCPUs (Intel Xeon).", "Our DFT code, r²SCAN+SOC single point with density of states (14 atoms, 80 k-points, 640-point k-mesh for the density of states): 3.0 min on 16 vCPUs (Intel Xeon).", "Together these used 3.9 vCPU-hours."]}}